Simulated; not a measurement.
{"formula": "Ca3YNi8", "space_group": "R3m", "property": "orbital make-up of the electronic states", "method": {"name": "r²SCAN, with Löwdin's projections of the states", "program": "our DFT code", "known_error": "In our tests on 61 crystals, our DFT code and VASP agreed within 0.05 eV on a centre and 1 point on a share nine times in ten, but another choice of orbitals often changes a share by 10 to 60% of itself, and typically moves a centre by 0.1 eV, or by 0.3 for an early metal's d and 0.7 for a metal's p."}, "notes": ["Our DFT code projects the states on free atoms' orbitals, made orthogonal by Löwdin's method, and our own script averages over energy, so counts and shares are approximate.", "A shell's centre is the mean energy of the middle 80% of its filled states, over all its element's atoms, and its marks are the means around their 10% and 90% points. Its count includes its share of the bonds, so a formally empty shell has one too.", "Energies are from the Fermi level, and states are counted down to −12 eV, or −17 for Y 4d. A shell may have gaps between its marks, so its centre is a mean and needn't be a level. Weight in a distant band can pull a mark far out, and the centre too.", "Densities of states are of both spins, and are converged to about 5%, except beside narrow peaks and in dips. Those at the Fermi level are averaged over about 0.1 eV, so beside a steep edge they take in its tail.", "The rest of the states lies in shells that aren't named, such as most elements' outer s, or in no orbital, as between the atoms. Most metals' empty p shells aren't projected on, so their neighbours' counts and shares take in part of that weight.", "The empty d shell of Ca is projected on for the shares, and not for the counts.", "The d shells of Ca and Y are wide enough to take in part of the neighbours' states, so their weight in the filled states and at the Fermi level can be too high."], "caution": "The crystal's structure or ground state is in some doubt; see the notes after the results.", "values": {"filled_shells": {"Y 4d": {"electrons_per_atom": 2.5, "centre_eV": -2.5, "lower_mark_eV": -4.4, "upper_mark_eV": -0.7}, "Ni 3d": {"electrons_per_atom": 9.0, "centre_eV": -1.75, "lower_mark_eV": -3.0, "upper_mark_eV": -0.7}}, "states_at_the_fermi_level_per_eV_per_atom": 0.94, "mean_states_per_eV_per_atom_in_ranges_from_the_fermi_level": {"−1.5 to 0 eV": 1.78, "−0.3 to 0 eV": 0.89, "0 to 0.3 eV": 0.71, "0 to 1.5 eV": 0.55}, "shares_at_the_fermi_level_percent": {"Ni 3d": 66, "Ca 3d": 9, "Y 4d": 7, "the rest": 19}, "states_at_the_fermi_level_per_eV_per_atom_of_its_element": {"Ca 3d": 0.33, "Y 4d": 0.75, "Ni 3d": 0.93}}, "structure": {"cell": {"a": 5.035, "c": 24.662}, "sites": [["Ca", "3a", 0, 0, 0], ["Ca", "3a", 0, 0, 0.1237], ["Ca", "3a", 0, 0, 0.4955], ["Y", "3a", 0, 0, 0.6219], ["Ni", "3a", 0, 0, 0.3102], ["Ni", "3a", 0, 0, 0.8102], ["Ni", "9b", 0.1652, 0.8348, 0.8947], ["Ni", "9b", 0.1681, 0.8319, 0.3924]], "relaxed_in": "r²SCAN", "starting_structure": "a calculated one from the Alexandria database"}, "ground_state": {"method": "r²SCAN", "program": "our DFT code", "energy_above_hull_meV_per_atom": 22, "magnetic_order": "ferromagnetic", "kind_of_order_is_decided_in_this_method": false}, "notes_on_the_results": {"notes": ["Within 1.5 eV of the Fermi level the density of states, per eV and atom and averaged over about 0.1 eV, is highest (2.87) at −0.85 eV. Within 1.5 eV of the Fermi level it is lowest (0.29) at +0.40 eV.", "The remaining notes are on the crystal's structure and ground state.", "The magnetic order is undecided, since the lowest states are too close to rank with confidence. DFT often gives a metal weak moments that the real one lacks, so this one's may not be real."]}, "run_times": {"this_property": ["Our DFT code, r²SCAN single point with density of states, 2 runs (12 atoms, 8×8×8 k-mesh, 15×15×15 k-mesh for the density of states, spin-polarised): 2.6 to 2.7 min each on 16 vCPUs (AMD EPYC).", "Of these, the runs added for the analysis of the shells (methods run: r²SCAN) used 43 vCPU-minutes.", "Of these, the runs added for the analysis of the Fermi level (methods run: r²SCAN) used 42 vCPU-minutes.", "A calculation may also rest on runs that weren't added for it."]}}